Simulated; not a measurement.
{"formula": "CdIn2I2Cl2", "space_group": "C2/m", "property": "refractive index and optical absorption", "method": {"name": "r²SCAN+rVV10 by independent particles, moved to HSE06's gap, without excitons, local fields, phonons or spin–orbit coupling", "program": "dft", "known_error": "In our tests on 54 crystals with direct gaps over 1.2 eV, it missed the refractive index measured below the gap by 3% on average, while Abbe numbers were about a quarter too high, and absorption near the edge was often only half the measured."}, "notes": ["Local fields would lower the index and the absorption most for light polarised perpendicular to its layers. In our tests on four layered semiconductors, that index less the one within the layers was 0.2 to 0.6 too high, so a large birefringence may be half the real one, and a small one many times too small or of the wrong sign. If p, d or f levels of I form a band edge, spin–orbit coupling mixes them, which can brighten a weak or forbidden transition, though not one that parity forbids, and can shrink the spread between polarisations.", "The onsets share the error of HSE06's gap. In our tests on 31 oxides and halides of Zn, Cd, Ga, In, Ge, Sn or Sb, HSE06's gap was nearly always narrower than the measured one, by 0.55 eV on average.", "Coordinates of k are in the reciprocal axes of the conventional cell.", "The remaining notes are on the crystal's structure and ground state.", "The gap of a halide in r²SCAN+rVV10 is typically 25 to 35% too narrow, by our tests."], "values": {"refractive_index_at_long_wavelengths": 2.32, "electronic_permittivity": 5.38, "refractive_index_at_589_nm": 2.49, "refractive_index_at_589_nm_by_polarisation": {"at 56° from c": 2.41, "along b": 2.51, "at 21° from a": 2.57}, "birefringence_at_long_wavelengths": 0.119, "birefringence_at_589_nm": 0.157, "abbe_number": 8.9, "onset_of_direct_absorption_at_1_per_μm_eV": 2.9, "onset_above_band_gap_eV": 0.15, "onset_of_direct_absorption_at_10_per_μm_eV": 3.37, "direct_absorption_at_589_nm_per_μm": 0, "efficiency_of_an_ideal_solar_cell_0.5_μm_thick_by_direct_absorption_percent": 5.9}, "structure": {"cell": {"a": 14.882, "b": 4.296, "c": 8.741, "beta": 124.93}, "sites": [["Cd", "2a", 0, 0, 0], ["In", "4i", 0.1373, 0, 0.5708], ["I", "4i", 0.4363, 0, 0.1603], ["Cl", "4i", 0.2001, 0, 0.3043]], "relaxed_in": "r²SCAN+rVV10", "starting_structure": "a calculated one from the Alexandria database"}, "ground_state": {"method": "r²SCAN+rVV10", "program": "dft", "energy_above_hull_meV_per_atom": 38, "magnetic_order": "none"}, "notes_on_the_results": {"notes": ["Every transition is moved up by 0.42 eV, which makes the least direct gap 2.79 eV, as in HSE06. The band gap in HSE06 is 2.76 eV, and without phonons nothing is absorbed between the two.", "The transition across r²SCAN+rVV10's least direct gap, at a point near k = (0, 0.31, 0.02), is weak: its Kane energy 2|p|²/m is 0.50 eV, as a mean over polarisations. The first transition at that point whose mean Kane energy is 1 eV or more lies 0.69 eV higher.", "Some polarisation reaches 1 per μm at 2.81 eV, and at 3.21 eV all of them do, a spread of 0.40 eV. The first polarisation lies at 12° from a and the last perpendicular to the ab plane, 76° apart.", "Up to 10 eV, the mean ε₂, smoothed by 0.1 eV, has peaks of 9.0 at 4.8 eV and 4.0 at 8.8 eV.", "Sunlight (AM1.5G) offers 3.5 mA/cm² above the band gap of 2.76 eV, of which a film 500 nm thick on a mirror, with no reflection at its front, absorbs 2.6. With only the radiative loss of a perfect absorber with that gap, a film's efficiency would be 5.9%."]}, "run_times": {"this_property": ["HSE06 single point with band energies (7 atoms, 54 k-points, bands at 10 k-points): 13 s on 16 vCPUs (AMD EPYC).", "r²SCAN+rVV10 single point with independent-particle optics (7 atoms, 80 k-points, 20-point k-mesh for the optics, 87 bands, k·p interpolation between the k-points): 51 s on 4 vCPUs (Intel Xeon).", "r²SCAN+rVV10 single point with independent-particle optics (7 atoms, 80 k-points, 1 k-point for the optics, 15 empty bands): 30 s on 4 vCPUs (Intel Xeon).", "Together these used 8.9 vCPU-minutes."]}}